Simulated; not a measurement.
{"formula": "ThPa2O7", "space_group": "R-3m", "property": "Bader charges", "method": {"name": "r²SCAN, with Bader's analysis of the density", "program": "our DFT code", "known_error": "In our tests on over 100 crystals, our DFT code's and VASP's mean charges of an element differed by 0.01 e in the median, and by about 0.3 e at most, in perchlorates, where our DFT code's match a calculation with all the electrons."}, "notes": ["Sites are numbered by element in the order of the structure's list, and are given only where an element's atoms differ by 0.05 e or more.", "A Bader charge is not an oxidation state: in a salt it's usually smaller, and in an alloy it also counts how the atoms share the space.", "Our own script averages the atoms' charges, and gives any maximum of the density on a bond between two like atoms of a non-metal or metalloid to those atoms.", "The values leave out spin–orbit coupling.", "The remaining notes are on the crystal's structure and ground state.", "Few compounds of Pa have been made, so a missing competing phase is likelier than usual.", "Where empty 5f levels set the gap, that in r²SCAN can be far narrower than a hybrid functional's, and we haven't tested it against measurement.", "With spin–orbit coupling a gap in r²SCAN is usually too narrow, so it needn't be nearer the real one than the gap without."], "values": {"mean_charges_e": {"Th": 2.77, "Pa": 3.01, "O": -1.26}, "charges_of_unlike_sites_e": {"O1": -1.13, "O2": -1.28, "O3": -1.2, "O4": -1.35}, "mean_basin_volumes_Å3": {"Th": 16.8, "Pa": 15.3, "O": 13.1}}, "structure": {"cell": {"a": 3.891, "c": 31.831}, "sites": [["Th", "3a", 0, 0, 0], ["Pa", "6c", 0, 0, 0.4345], ["O", "3b", 0, 0, 0.5], ["O", "6c", 0, 0, 0.0754], ["O", "6c", 0, 0, 0.2207], ["O", "6c", 0, 0, 0.3599]], "relaxed_in": "r²SCAN", "starting_structure": "a calculated one from the Alexandria database"}, "ground_state": {"method": "r²SCAN", "program": "our DFT code", "energy_above_hull_meV_per_atom": 8, "magnetic_order": "none"}, "run_times": {"this_property": ["Our DFT code, r²SCAN single point with Bader charges (10 atoms, 338 k-points): 21 s on 4 vCPUs (Intel Xeon)."]}}